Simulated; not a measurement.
{"formula": "Na2YPuO6", "space_group": "R3", "property": "magnetic ground state among collinear orders", "method": {"name": "r²SCAN+U (U = 1 eV on Pu)", "program": "dft", "known_error": "Our tests don't give its error for the magnetic order of a compound of Np or Pu, and it can choose the wrong order, or give one to a crystal that really has none."}, "notes": ["The moments are spins alone, and a site's is that within a sphere whose radius is about 0.4 of its atom's shortest bond.", "A label such as O1 counts that element's sites, in the structure's order.", "The values with spin–orbit coupling rest on a further run, with no atom moved and the spins started along c. All the others leave it out. A small change in an actinide's spin doesn't show that the coupling matters little.", "The moments on plutonium are the spins alone, without the orbital moment, which opposes the spin and is usually as large or larger. The real moments on plutonium, and their order, may be quite different, or they may vanish.", "With spin–orbit coupling a gap in r²SCAN+U is usually too narrow, so it needn't be nearer the real one than the gap without."], "caution": "Some of these results are doubtful; see the notes after them.", "values": {"magnetic_order": "antiferromagnetic", "kind_of_order_is_decided_in_this_method": true, "net_moment_μB_per_formula_unit": 0.0, "site_moments_μB": {"Pu": [1.25, -1.25], "O1": [0.07, -0.07], "O2": [0.07, -0.07]}, "with_spin_orbit": {"sizes_of_spin_moments_μB": {"Pu": 1.14}}, "without_it_on_the_same_k_points": {"sizes_of_spin_moments_μB": {"Pu": 1.25}}, "list_of_orders": [{"order": "the ground state's order (spins opposed in none of the Pu–Pu pairs at 5.74 Å and all at 5.85 Å)", "energy_meV_per_magnetic_atom": -1.9}, {"order": "spins opposed in 2/3 of the Pu–Pu pairs at 5.74 Å and 1/3 at 5.85 Å", "energy_meV_per_magnetic_atom": -1.9}, {"order": "parallel spins", "energy_meV_per_magnetic_atom": 0}, {"order": "spins opposed in 2/3 of the Pu–Pu pairs at 5.74 Å and 2/3 at 5.85 Å", "energy_meV_per_magnetic_atom": 0.4}]}, "structure": {"cell": {"a": 5.742, "c": 14.464}, "sites": [["Na", "3a", 0, 0, 0], ["Na", "3a", 0, 0, 0.499], ["Y", "3a", 0, 0, 0.2316], ["Pu", "3a", 0, 0, 0.729], ["O", "9b", 0.0165, 0.4135, 0.4721], ["O", "9b", 0.084, 0.722, 0.3138]], "relaxed_in": "r²SCAN+U (U = 1 eV on Pu)", "starting_structure": "a calculated one from the Alexandria database"}, "ground_state": {"method": "r²SCAN+U", "program": "dft", "energy_above_hull_meV_per_atom": 49}, "notes_on_the_results": {"notes": ["By their coarse meshes of k-points, the list's energies can be several meV off.", "Spins are parallel out to 5.74 Å, and opposed in all of the Pu–Pu pairs at 5.85 Å and in all at 8.20 Å. The spins form alternating (001) layers, 4.8 Å apart.", "This is the lowest state found from five collinear starts. The list's distances and energies, per Pu, are from rougher runs with fewer k-points, on the structure relaxed from parallel spins. With the full k-points, and relaxed only where that promised a gain, this state lies 1.9 meV per Pu below parallel spins. Relaxing this order promised next to no gain, so its structure is the one to which the parallel start relaxed. The list leaves out the state without moments, which lies at +957.", "The electrons with a U may settle in several states, and this is the lowest that a search found in this cell."]}}